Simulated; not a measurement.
{"material": "amorphous Al₇₆Hf₁₃Zr₁₁ oxynitride with 37% N", "nominal_atomic_percent": {"Al": 32.11, "Hf": 5.49, "N": 21.37, "O": 36.39, "Zr": 4.65}, "how_its_cells_were_made": "The learned potential PET-MAD-S 1.6 cooled 6 melts of about 102 atoms (starting temperature 3400 to 3800 K) at 76 to 83 K/ps, with its pressure corrected to DFT's, to 45% of their starting temperature, and then to 300 K in a few ps. VASP, in r²SCAN+rVV10 without spin, then relaxed each glass's atoms and volume at 0 K. Springs kept the hot anions from pairing. So fast a quench leaves more disorder than a real glass has, and the composition may really crystallise or unmix.", "cell": "Number 4 of 6. One cell's values scatter about the glass's.", "atoms_in_the_cell": {"Al": 34, "Hf": 5, "N": 22, "O": 38, "Zr": 5}, "structure": {"method": "A learned potential's quench, last relaxed in r²SCAN+rVV10 by our DFT code.", "cubic_cell_side_angstrom": 10.574, "positions_angstrom": {"Al": [[3.12, 1.56, 4.52], [9.7, 6.13, 0.34], [5.42, 0.14, 4.13], [5.9, 10.03, 0.69], [0.98, 7.04, 5.59], [3.82, 9.32, 9.48], [0.66, 0.9, 2.84], [8.22, 0.86, 1.64], [5.81, 8.11, 6.55], [6.1, 8.14, 2.84], [5.13, 6.84, 0.36], [5.19, 2.27, 1.96], [5.5, 0.38, 8.21], [8.76, 8.59, 10.19], [1.83, 3.96, 4.5], [2.31, 3.1, 1.31], [0.26, 1.82, 5.99], [10.34, 9.35, 7.09], [1.28, 0.61, 8.74], [7.13, 5.2, 2.03], [1.14, 9.06, 0.74], [7.58, 3.05, 0.24], [8.98, 8.95, 2.1], [0.01, 1.62, 0.14], [3.68, 6.65, 4.8], [4.2, 6.0, 7.75], [7.97, 2.12, 4.43], [7.92, 9.34, 7.61], [1.4, 7.2, 8.57], [4.22, 3.15, 6.87], [9.72, 4.25, 6.07], [4.25, 4.86, 2.57], [1.07, 6.63, 3.14], [7.79, 9.65, 4.75]], "Hf": [[4.59, 3.77, 10.03], [6.47, 4.9, 5.2], [1.96, 6.24, 0.54], [9.85, 3.96, 2.47], [3.23, 9.18, 3.17]], "N": [[8.89, 9.13, 6.04], [10.06, 8.09, 0.86], [0.44, 5.88, 9.53], [2.29, 8.15, 9.96], [2.03, 5.81, 4.58], [1.27, 1.61, 4.43], [6.7, 3.46, 9.24], [2.54, 4.34, 10.56], [7.76, 9.69, 0.78], [5.65, 4.06, 1.63], [9.04, 2.25, 5.92], [7.98, 4.6, 6.98], [7.97, 5.2, 3.73], [5.14, 5.81, 9.38], [3.67, 10.44, 4.89], [4.16, 7.32, 6.47], [1.16, 8.19, 7.06], [5.22, 9.78, 2.45], [8.49, 4.61, 0.88], [0.64, 2.39, 1.66], [0.43, 5.56, 1.8], [7.87, 8.37, 3.44]], "O": [[10.56, 4.07, 4.35], [5.01, 8.52, 0.0], [1.79, 10.25, 2.1], [6.14, 9.49, 5.43], [9.67, 0.02, 2.5], [5.28, 1.8, 7.21], [4.76, 5.23, 4.2], [2.81, 3.81, 2.88], [4.99, 0.23, 9.88], [10.11, 6.04, 6.11], [7.23, 0.58, 3.99], [0.81, 2.25, 9.27], [3.43, 3.29, 8.4], [0.65, 3.46, 6.82], [2.77, 10.42, 8.37], [4.67, 1.75, 3.54], [8.33, 6.83, 9.87], [10.52, 7.56, 4.09], [6.6, 1.56, 1.17], [4.81, 9.37, 7.75], [0.65, 10.56, 10.3], [6.4, 6.8, 1.63], [9.37, 9.21, 8.64], [3.86, 6.15, 1.4], [7.25, 0.38, 7.94], [0.48, 0.43, 7.15], [1.98, 7.77, 2.1], [2.47, 5.83, 7.95], [2.35, 8.25, 4.78], [5.1, 4.69, 6.88], [6.95, 7.9, 7.92], [3.16, 3.06, 5.51], [4.58, 7.65, 3.64], [3.83, 2.25, 0.83], [8.87, 1.79, 0.18], [8.53, 2.38, 2.79], [6.77, 6.86, 5.61], [6.59, 2.88, 5.27]], "Zr": [[7.22, 5.58, 8.68], [7.35, 2.56, 7.26], [3.06, 9.22, 6.5], [1.45, 4.19, 8.73], [8.69, 6.94, 4.81]]}}, "density": {"method": "The volume that VASP's r²SCAN+rVV10 gave after the learned potential's quench.", "known_error": "It was 4% from the measured density (root mean square) in 45 oxide glasses and dense films.", "g_per_cm3": 4.47}, "thermal_conductivity": {"method": "Calculated by the harmonic theory of Allen and Feldman, in r²SCAN+rVV10 without spin, by our plane-wave PAW DFT code. That relaxed the cell's atoms again at its volume, to 0.003 eV/Å, and found its force constants by perturbation theory, at 500 eV and Γ. They were interpolated to 4×4×4 wavevectors, with the long-ranged forces of the Born charges. A mode's diffusivity sums its couplings to the others by the heat flux, and we gave that sum's delta function a Gaussian's standard deviation of 1.4 meV, which is four spacings of the lower half of the modes. The modes have Bose–Einstein statistics, and the structure is frozen at every temperature. Anharmonicity, the long free paths of sound waves, any electrons' heat and a film's interfaces are left out.", "known_error": "It usually reads low, and it failed its check on films. For about 55 bulk oxide glasses at room temperature, it gave a median 0.8 of the measured value, and 0.65 to 1.1 for eight in ten. About a quarter of those were measured as diffusivities, which we multiplied by our own heat capacities. For 19 oxide and nitride films the median was 0.8 too, but that range was 0.5 to 1.6, and it predicted the changes between one laboratory's films no better than assuming none. In–Zn and In–Ga–Zn oxides read 0.45 to 0.75, and no oxide of Hf or Zr could be checked. Other temperatures are nearly unchecked, and the cold values can be much lower still, as Si₃N₄'s was at 100 K.", "at_300_k_w_per_m_k": 1.14, "along_x_y_and_z_at_300_k_w_per_m_k": [1.18, 1.12, 1.12], "by_temperature_w_per_m_k": {"100 K": 0.418, "150 K": 0.671, "200 K": 0.873, "250 K": 1.03, "300 K": 1.14, "400 K": 1.29, "500 K": 1.37, "600 K": 1.42}}, "dielectric_response": {"method": "Perturbation theory in r²SCAN+rVV10 by our DFT code, on a shifted 2×2×2 mesh, with the ions' part from the harmonic modes at Γ. One soft mode can dominate that part in a cell.", "known_error": "These weren't themselves checked against measurements. In 356 oxide cells both constants were a median 2% above those of a method in VASP, whose static constant erred by about 25% against measured oxides. That one was 1.6 to 1.8 times too high for five of nine films with much La or Zr, and only 0.4 to 0.6 of the four highest measured constants, those of Nb₂O₅, SrTa₂O₆, LaLuO₃ and a bismuth borate.", "electronic_dielectric_constant": 4.0, "static_dielectric_constant": 12.9, "mean_born_charges_e": {"Al": 2.77, "Hf": 4.54, "N": -2.56, "O": -2.18, "Zr": 4.46}}, "run_times": ["r²SCAN+rVV10 relaxation, perturbation theory with a field and Allen–Feldman sums in our DFT code (104 atoms): 567 s on 16 vCPUs (AMD EPYC)."]}